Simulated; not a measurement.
{"film": "amorphous In–Ga–Zn oxide (In:Ga:Zn = 3:1:1)", "defect": "one added H", "series": "Added H atoms in amorphous In–Ga–Zn oxide (In:Ga:Zn = 3:1:1), from site to site", "method": "Plane-wave PAW DFT in our DFT code, at the one k-point (¼, ¼, ¼) and at the film's own fixed lattice. r²SCAN found the structures, with the middle of a smooth cutoff at 330 eV in the searches and then at 540 eV. HSE06, DD-PBE0 and HISS are single points at those structures, at 510 eV. DD-PBE0 has 1/ε∞ = 0.26 of exact exchange, by the film's calculated ε∞, and HISS is a double range-separated hybrid. An even number of electrons was relaxed without spin, and then tested for a lower magnetic state in r²SCAN, but in the hybrids only at saddles with a narrow gap. \"HSE06, relaxed\" is no single point, but has each structure converged again in HSE06. At each charge DFT relaxed starting structures about the site, and for a full shell that stayed there a learned potential proposed more. The lowest form at the site was taken, which needn't be the lowest in the cell. Where hops were searched, it then settled, step by step, into any lower minimum that it reaches with its electrons kept, either over less than 0.2 eV or, if that minimum is no hop away, by a way no higher than its lowest hop. Values are for the settled form unless they say otherwise. H was searched throughout one sphere, of radius 3.5 Å about an O, so its forms lie at different places. At +1 it's a hydroxyl. At −1 it was searched as H⁻ on metal, and separately as a hydroxyl beside two electrons that metals trap within 4.2 Å of the H, and a level takes the lower of those in each method unless it says otherwise. That second search mostly began by drawing two metals together as the O between them made way. It had no learned potential, hops or settling, so how fast its form arises is unknown, and charge 0 wasn't started from it. A hop moves an O or H by over 1.5 Å to another site, or changes what an H is bonded to. It keeps any trapped electrons at every minimum and saddle on its way, and in r²SCAN has a barrier back of at least 0.15 eV. Its barrier is r²SCAN's highest saddle over the start, with no zero-point energy or correction for images. Where it has several, those within 0.1 eV of that one were tested too, and some lower ones, as where its prefactor is large. Its rate adds the waiting time over any of them that lengthens the wait by a quarter or more in some method. An untested one may still be the slowest. A rate is along that one way, and counts no time in any minimum but the start. A hop's end may fall further. A single hop may be undone, so these aren't the activation energies of diffusion. Climbing-image nudged elastic bands (NEBs) ran towards the likeliest neighbouring minima. A saddle was sought at each hump, and any that converged was relaxed down both sides, until saddles, or NEBs with no hump, joined the two ends, or a few rounds had run. The lowest hops found are given, with each sort of end in turn. Rates are from harmonic transition-state theory with quantum modes and no thermal expansion, times Skodje and Truhlar's tunnelling factor for a parabolic barrier. A prefactor is one saddle's rate divided by exp(−barrier/kT), so it includes the zero-point energy, which the barrier leaves out. Every method's rate has r²SCAN's prefactor, in which any other mode within 15 cm⁻¹ of zero counts as 15. The modes are the whole cell's, at the lower cutoff. Structures and charges are r²SCAN's. In, Ga and Zn count as bonded to O within 2.65, 2.35 and 2.5 Å, and to H within 2.45, 2.2 and 2.25. A bond to O is broken or made if it passes that by 0.15 Å on both sides. Coordinates are in Å from the O, the vacant site, the H or the middle of two H.", "film's_making": "The film is modelled by 8 cubic, periodic and stoichiometric cells of 168 atoms, with no surface and no hydrogen of their own. A learned potential cooled each from a melt, at 10 K/ps from 1,900 to 700 K, at no pressure. r²SCAN relaxed the cells to zero pressure, though a cube keeps a shear stress of about 1 GPa, and aged them: it put a vacancy (neutral, and +2) or a proton at each O, or a hydride beside each metal atom, relaxed, undid that and relaxed again, and kept any form that was over 0.04 eV lower with no O–O or metal–metal bond. A wider search can still find lower ones. A sputtered or ALD film isn't made so, and its structure may differ.", "known_errors": "At 34 sites r²SCAN's search was repeated with twice the effort and another seed. Of their 50 lowest barriers, 37 stayed within 0.05 eV. The rest moved by a median of 24%, and three several-fold, mostly as the defect began in another form. At the full cutoff and with opposite finite differences, 12 hops' r²SCAN prefactors moved by 0.08 of a decade (root mean square; 20%), but the harmonic approximation itself wasn't tested. Converged again in cells eight times as large, in r²SCAN at the lower cutoff, 61 barriers moved by 0.10 eV (root mean square; 12% of their mean), and most where the defect rearranges the film widely. Nine more had saddles whose filled level lay over r²SCAN's conduction edge or within 0.3 eV of it, and at least four of those ionised. Even with their electrons kept at the defect, the nine fell by 25% on average (17% in HSE06 at those structures), and two by over 75%. At the same structures, 31 r²SCAN barriers differed in VASP by 0.05 eV (root mean square; 6%). Against the RPA at the same structures, 36 barriers of defects with H were on average 12% lower in r²SCAN, and 7 to 8% in HSE06 and DD-PBE0, while HISS's scattered by 12%. For 24 of bare vacancies, the root mean square difference was 5% in HSE06 and DD-PBE0, 10% in r²SCAN and 14% in HISS. ", "lab_check": "We found no measurement of single hops in a film, or of H⁻'s, so only H⁺'s long-range diffusion was tested. For H⁺ in crystalline In₂O₃, HSE06's diffusivity at 450 °C was 6 times the measured one, within our bar of 30 times, but its activation energy was 44% (0.21 eV) too high, which misses our bar of 25%. In amorphous InGaZnO₄, HSE06's diffusivity (a geometric mean of eight cells) was off from four measured ones by a factor of 12 (from the logarithms' root mean square), within the bar of 30, being about 12 times too low at 100 °C and 19 times too high at 400. Its activation energy was 54% (0.44 eV) over the slope through those four, which misses the bar of 25%, and the other methods' were 46 to 68% over. The search was widened after the first comparison, in which HSE06 had a factor of 14 and 61%. The four are from one study, by way of a later paper's figure, of films rich in H whose ratio we took to be 1:1:1, and don't lie on one line: deuterium's slope up to 200 °C is 0.89 eV, and H's from 300 °C is 1.29. In crystalline ZnO, where we set no bar as measured slopes disagree, HSE06's diffusivity at 300 °C was about 85 times two measured ones, which traps may lower. Models of films' anneals and transistors' drift that were built on like calculations have missed their tests against measurements.", "cell": {"atoms": "In42 Ga14 Zn14 O98", "side_Å": 12.97, "film's_density_g/cm³": 6.27}, "site": "cell 8, site 108, an O that was chosen at random, apart from its cell's others", "charges": [{"charge": "+1", "start": {"hydrogen_is": "a hydroxyl", "hydrogen": [{"nearest_O_Å": 0.969, "next_O_Å": 2.29, "between_those_O_Å": 3.24, "nearest_O's_metals": "Zn at 1.94 Å (4 O), In at 2.29 Å (5 O), In at 2.33 Å (6 O)", "Bader_charge_e": 0.55}]}, "search": "18 relaxations at neighbouring places, 30 NEBs and 37 saddles", "hops": [{"hop": "the proton moves to another O", "saddles_on_the_way": 2, "H_moves_Å": [2.59], "film's_change": {"furthest_move": "O by 1.81 Å", "move_over_0.5_Å": "6 O, 2 Zn and 1 In", "bonds_broken": "3 In–O and 2 Zn–O", "bonds_made": "2 In–O, 2 Ga–O and 1 Zn–O"}, "saddle": {"its_unstable_mode_moves_most": "H", "hydrogen": [{"nearest_O_Å": 1.127, "next_O_Å": 1.27, "between_those_O_Å": 2.33, "nearest_O's_metals": "Ga at 1.87 Å (4 O), In at 2.07 Å (6 O)", "Bader_charge_e": 0.6}], "atoms_within_3.5_Å_of_the_moving_H_xyz": "H 0.00 0.00 0.00; O 0.53 -0.91 0.40; O -0.29 1.23 -0.01; Ga 0.50 0.10 1.98; In 1.47 1.43 -1.21; In -0.76 -2.39 -0.26; O 1.40 -0.37 -2.30; Zn -1.98 1.89 0.63; O -1.03 -0.84 2.69; O -1.52 -1.83 -2.12; O 0.42 1.85 2.60; O 3.09 0.94 0.29; O -3.05 -1.50 0.23", "imaginary_wavenumber_cm⁻¹": 359}, "end": {"hydrogen_is": "a hydroxyl", "hydrogen": [{"nearest_O_Å": 0.976, "next_O_Å": 1.8, "between_those_O_Å": 2.76, "nearest_O's_metals": "Ga at 1.96 Å (5 O), In at 2.12 Å (6 O)", "Bader_charge_e": 0.57}]}, "end_over_the_start_eV": {"r²SCAN": 0.42, "HSE06": 0.44, "DD-PBE0": 0.46, "HISS": 0.66, "HSE06, relaxed": 0.46}, "barrier_eV": {"r²SCAN": 0.86, "HSE06": 0.89, "DD-PBE0": 0.92, "HISS": 1.17, "HSE06, relaxed": 0.9}, "barrier's_range_across_methods": {"eV": 0.32, "percent_of_their_mean": 34}, "zero-point_change_eV": -0.14, "rates": {"100 °C": {"prefactor_THz": 120.0, "log10_of_the_rate_per_second": {"r²SCAN": 2.5, "HSE06": 2.1, "DD-PBE0": 1.7, "HISS": -1.8, "HSE06, relaxed": 2.0}, "range_in_decades": 4.3, "H's_rate_over_D's": 2.8}, "250 °C": {"prefactor_THz": 40.0, "log10_of_the_rate_per_second": {"r²SCAN": 5.4, "HSE06": 5.0, "DD-PBE0": 4.8, "HISS": 2.3, "HSE06, relaxed": 5.0}, "range_in_decades": 3.1, "H's_rate_over_D's": 2.2}, "400 °C": {"prefactor_THz": 22.0, "log10_of_the_rate_per_second": {"r²SCAN": 6.9, "HSE06": 6.7, "DD-PBE0": 6.5, "HISS": 4.6, "HSE06, relaxed": 6.6}, "range_in_decades": 2.4, "H's_rate_over_D's": 1.9}}}, {"hop": "the proton moves to another O", "saddles_on_the_way": 1, "H_moves_Å": [0.65], "film's_change": {"furthest_move": "O by 1.38 Å", "move_over_0.5_Å": "8 O and 1 Zn", "bonds_broken": "3 In–O, 1 Ga–O and 2 Zn–O", "bonds_made": "2 In–O, 2 Ga–O and 3 Zn–O"}, "saddle": {"its_unstable_mode_moves_most": "O", "hydrogen": [{"nearest_O_Å": 1.016, "next_O_Å": 1.58, "between_those_O_Å": 2.59, "nearest_O's_metals": "Zn at 1.96 Å (4 O), In at 2.11 Å (5 O), In at 2.35 Å (5 O)", "Bader_charge_e": 0.61}], "moving_O's_metals": "Ga at 1.90 Å (5 O), In at 2.09 Å (5 O), In at 2.54 Å (6 O)", "atoms_within_3.5_Å_of_the_moving_O_xyz": "O 0.00 0.00 0.00; Ga -0.95 1.07 1.25; In -1.70 -0.91 -0.81; O -2.06 1.34 -0.54; In 0.11 1.99 -1.57; Ga 1.41 -1.10 1.84; O 1.80 1.91 -0.21; O 0.60 0.73 2.47; O -0.20 -2.03 1.93; O -0.02 0.37 -2.90; Ga 2.85 0.35 -0.55; Ga 0.86 -1.23 -2.60; O 2.37 -1.15 -1.53; O -0.49 -2.33 -2.01; O -2.43 0.12 2.06; O 2.99 -0.15 1.23; Zn -2.05 -1.82 2.17", "imaginary_wavenumber_cm⁻¹": 80}, "end": {"hydrogen_is": "a hydroxyl", "hydrogen": [{"nearest_O_Å": 0.994, "next_O_Å": 1.7, "between_those_O_Å": 2.69, "nearest_O's_metals": "Zn at 1.96 Å (4 O), In at 2.13 Å (5 O), In at 2.34 Å (5 O)", "Bader_charge_e": 0.61}]}, "end_over_the_start_eV": {"r²SCAN": 0.71, "HSE06": 0.78, "DD-PBE0": 0.79, "HISS": 0.96, "HSE06, relaxed": 0.79}, "barrier_eV": {"r²SCAN": 1.0, "HSE06": 1.13, "DD-PBE0": 1.15, "HISS": 1.42, "HSE06, relaxed": 1.13}, "barrier's_range_across_methods": {"eV": 0.42, "percent_of_their_mean": 36}, "zero-point_change_eV": -0.09, "rates": {"100 °C": {"prefactor_THz": 68.0, "log10_of_the_rate_per_second": {"r²SCAN": 0.3, "HSE06": -1.5, "DD-PBE0": -1.8, "HISS": -5.4, "HSE06, relaxed": -1.4}, "range_in_decades": 5.6, "H's_rate_over_D's": 1.2}, "250 °C": {"prefactor_THz": 41.0, "log10_of_the_rate_per_second": {"r²SCAN": 3.9, "HSE06": 2.7, "DD-PBE0": 2.5, "HISS": -0.1, "HSE06, relaxed": 2.7}, "range_in_decades": 4.0, "H's_rate_over_D's": 1.2}, "400 °C": {"prefactor_THz": 31.0, "log10_of_the_rate_per_second": {"r²SCAN": 6.0, "HSE06": 5.0, "DD-PBE0": 4.8, "HISS": 2.9, "HSE06, relaxed": 5.0}, "range_in_decades": 3.1, "H's_rate_over_D's": 1.2}}}, {"hop": "the proton moves to another O", "saddles_on_the_way": 3, "at_the_highest": "a rearrangement on the way", "H_moves_Å": [1.6], "film's_change": {"furthest_move": "O by 1.46 Å", "move_over_0.5_Å": "5 O and 2 Zn", "bonds_broken": "3 In–O, 1 Ga–O and 2 Zn–O", "bonds_made": "3 In–O, 2 Ga–O and 2 Zn–O"}, "saddle": {"its_unstable_mode_moves_most": "Zn", "hydrogen": [{"nearest_O_Å": 0.979, "next_O_Å": 1.87, "between_those_O_Å": 2.53, "nearest_O's_metals": "Zn at 1.97 Å (5 O), In at 2.13 Å (5 O), In at 2.37 Å (6 O)", "Bader_charge_e": 0.59}], "atoms_within_3.5_Å_of_the_moving_H_xyz": "H 0.00 0.00 0.00; O 0.60 0.33 -0.70; O -1.76 0.61 0.18; O 0.06 -1.81 1.01; Zn -0.80 0.03 -2.05; Zn -1.61 -0.81 1.50; In 2.01 -1.19 -0.24; In -0.48 2.33 -0.02; O 0.64 2.24 1.73; O -1.73 -1.63 -1.93; O 0.46 -0.24 3.28", "imaginary_wavenumber_cm⁻¹": 81}, "end": {"hydrogen_is": "a hydroxyl", "hydrogen": [{"nearest_O_Å": 1.002, "next_O_Å": 1.64, "between_those_O_Å": 2.5, "nearest_O's_metals": "Zn at 1.94 Å (4 O), In at 2.14 Å (5 O), In at 2.31 Å (6 O)", "Bader_charge_e": 0.62}]}, "end_over_the_start_eV": {"r²SCAN": 0.82, "HSE06": 0.85, "DD-PBE0": 0.87, "HISS": 1.03, "HSE06, relaxed": 0.86}, "barrier_eV": {"r²SCAN": 1.02, "HSE06": 1.08, "DD-PBE0": 1.1, "HISS": 1.3, "HSE06, relaxed": 1.09}, "barrier's_range_across_methods": {"eV": 0.29, "percent_of_their_mean": 26}, "zero-point_change_eV": -0.05, "rates": {"100 °C": {"prefactor_THz": 12.0, "log10_of_the_rate_per_second": {"r²SCAN": -0.6, "HSE06": -1.5, "DD-PBE0": -1.7, "HISS": -4.5, "HSE06, relaxed": -1.7}, "range_in_decades": 3.9, "H's_rate_over_D's": 1.0}, "250 °C": {"prefactor_THz": 9.6, "log10_of_the_rate_per_second": {"r²SCAN": 3.2, "HSE06": 2.6, "DD-PBE0": 2.4, "HISS": 0.4, "HSE06, relaxed": 2.5}, "range_in_decades": 2.7, "H's_rate_over_D's": 1.0}, "400 °C": {"prefactor_THz": 8.6, "log10_of_the_rate_per_second": {"r²SCAN": 5.3, "HSE06": 4.9, "DD-PBE0": 4.7, "HISS": 3.2, "HSE06, relaxed": 4.8}, "range_in_decades": 2.1, "H's_rate_over_D's": 1.0}}}]}, {"charge": "−1", "start": {"hydrogen_is": "H on metal", "hydrogen": [{"nearest_O_Å": 2.435, "its_metals": "In at 1.85 Å (5 O), In at 2.03 Å (5 O)", "Bader_charge_e": -0.43}]}, "search": "22 relaxations at neighbouring places, 15 NEBs and 17 saddles", "ionising": "It can give electrons to the conduction band, as it becomes a hydroxyl. In r²SCAN the lowest such way found has its top 0.69 eV over the start. That is only an upper bound, and has no rate, since the band lies well over its true edge at this k-point.", "hops": [{"hop": "H moves among the metals", "saddles_on_the_way": 2, "H_moves_Å": [3.44], "film's_change": {"furthest_move": "O by 0.71 Å", "move_over_0.5_Å": "1 O"}, "saddle": {"its_unstable_mode_moves_most": "H", "hydrogen": [{"nearest_O_Å": 2.549, "its_metals": "In at 1.83 Å (4 O)", "Bader_charge_e": -0.4}], "atoms_within_3.5_Å_of_the_moving_H_xyz": "H 0.00 0.00 0.00; In 1.46 1.05 0.32; O 0.90 -0.21 2.38; O -1.64 -0.53 -1.91; O -0.23 2.12 -1.43; O 2.62 -0.73 0.07; O 0.18 2.34 1.47; In -0.96 0.78 2.48; In 1.59 -1.98 1.43; Zn -1.32 2.82 0.14; O -0.05 -3.10 0.66; Ga -1.52 1.31 -2.48; O 1.05 -2.14 -2.17; O -2.43 1.77 1.34; Zn -1.89 -2.48 1.17; O -2.26 -1.00 2.41", "imaginary_wavenumber_cm⁻¹": 67}, "end": {"hydrogen_is": "H on metal", "hydrogen": [{"nearest_O_Å": 2.434, "its_metals": "Zn at 1.77 Å (4 O), In at 2.11 Å (5 O)", "Bader_charge_e": -0.46}]}, "end_over_the_start_eV": {"r²SCAN": 0.15, "HSE06": 0.14, "DD-PBE0": 0.14, "HISS": 0.17, "HSE06, relaxed": 0.13}, "barrier_eV": {"r²SCAN": 0.62, "HSE06": 0.64, "DD-PBE0": 0.65, "HISS": 0.72, "HSE06, relaxed": 0.64}, "barrier's_range_across_methods": {"eV": 0.1, "percent_of_their_mean": 15}, "zero-point_change_eV": -0.04, "other_saddles_that_slow_it": [{"over_r²SCAN's_highest_eV": {"r²SCAN": -0.04, "HSE06": -0.05, "DD-PBE0": -0.04, "HISS": -0.02}, "imaginary_wavenumber_cm⁻¹": 66, "zero-point_change_eV": -0.05, "prefactor_THz": {"100 °C": 12.0, "250 °C": 8.8, "400 °C": 7.7}}], "rates": {"100 °C": {"prefactor_THz": 14.0, "log10_of_the_rate_per_second": {"r²SCAN": 4.6, "HSE06": 4.4, "DD-PBE0": 4.3, "HISS": 3.2, "HSE06, relaxed": 4.4}, "range_in_decades": 1.4, "H's_rate_over_D's": 1.2}, "250 °C": {"prefactor_THz": 12.0, "log10_of_the_rate_per_second": {"r²SCAN": 6.9, "HSE06": 6.7, "DD-PBE0": 6.7, "HISS": 5.9, "HSE06, relaxed": 6.7}, "range_in_decades": 1.0, "H's_rate_over_D's": 1.1}, "400 °C": {"prefactor_THz": 11.0, "log10_of_the_rate_per_second": {"r²SCAN": 8.2, "HSE06": 8.0, "DD-PBE0": 8.0, "HISS": 7.4, "HSE06, relaxed": 8.0}, "range_in_decades": 0.8, "H's_rate_over_D's": 1.1}}, "notes": ["Its rates, and H's over D's (in r²SCAN), count the other saddle given too, while the barrier and the prefactor beside them are those of r²SCAN's highest alone. A height over it is from single points at both saddles, as the search left them, with spin tested only at a narrow gap. Relaxed HSE06 takes HSE06's."]}, {"hop": "H moves among the metals", "saddles_on_the_way": 2, "H_moves_Å": [3.63], "film's_change": {"furthest_move": "O by 0.98 Å", "move_over_0.5_Å": "2 O", "bonds_broken": "1 In–O and 1 Zn–O", "bonds_made": "1 In–O"}, "saddle": {"its_unstable_mode_moves_most": "H", "hydrogen": [{"nearest_O_Å": 2.148, "its_metals": "Ga at 1.71 Å (4 O), In at 1.93 Å (5 O), In at 2.33 Å (5 O)", "Bader_charge_e": -0.49}], "atoms_within_3.5_Å_of_the_moving_H_xyz": "H 0.00 0.00 0.00; Ga 0.03 1.64 -0.48; In -1.62 -0.97 0.39; O 1.69 1.28 0.33; O 0.00 -1.77 1.45; O -1.92 1.21 -0.49; In 1.67 -0.39 1.58; Zn 0.51 -0.59 -2.25; O -0.90 -1.80 -1.44; O 0.22 1.37 -2.34; O 2.37 -0.85 -1.98; O -2.66 0.02 1.88; Ga -2.66 1.85 1.17", "imaginary_wavenumber_cm⁻¹": 179}, "end": {"hydrogen_is": "H on metal", "hydrogen": [{"nearest_O_Å": 2.384, "its_metals": "Zn at 1.59 Å (3 O), In at 2.15 Å (5 O)", "Bader_charge_e": -0.44}]}, "end_over_the_start_eV": {"r²SCAN": 0.67, "HSE06": 0.71, "DD-PBE0": 0.72, "HISS": 0.83}, "barrier_eV": {"r²SCAN": 0.88, "HSE06": 0.91, "DD-PBE0": 0.92, "HISS": 1.02, "HSE06, relaxed": 0.91}, "barrier's_range_across_methods": {"eV": 0.14, "percent_of_their_mean": 15}, "zero-point_change_eV": -0.01, "rates": {"100 °C": {"prefactor_THz": 8.9, "log10_of_the_rate_per_second": {"r²SCAN": 1.0, "HSE06": 0.7, "DD-PBE0": 0.5, "HISS": -0.8, "HSE06, relaxed": 0.7}, "range_in_decades": 1.8, "H's_rate_over_D's": 1.0}, "250 °C": {"prefactor_THz": 9.5, "log10_of_the_rate_per_second": {"r²SCAN": 4.5, "HSE06": 4.2, "DD-PBE0": 4.1, "HISS": 3.2, "HSE06, relaxed": 4.2}, "range_in_decades": 1.3, "H's_rate_over_D's": 1.0}, "400 °C": {"prefactor_THz": 9.9, "log10_of_the_rate_per_second": {"r²SCAN": 6.4, "HSE06": 6.2, "DD-PBE0": 6.1, "HISS": 5.4, "HSE06, relaxed": 6.2}, "range_in_decades": 1.0, "H's_rate_over_D's": 1.0}}, "notes": ["At the end, relaxing in HSE06 led to another structure, with a move of 1.0 Å, so that has no value."]}]}], "note_on_the_runs": "A run of rough relaxations has up to four, with the time of all and the steps of the longest.", "run_times": ["rough r²SCAN relaxations of a search, in our DFT code, 11 runs (169 atoms): 119 to 645 s each on 8 vCPUs (AMD EPYC, Intel Xeon).", "rough r²SCAN bands, with their saddles and descents, in our DFT code, 45 runs (169 atoms): 105 to 2,027 s each on 8 vCPUs (AMD EPYC).", "r²SCAN saddle search and single point, in our DFT code, 6 runs (169 atoms): 273 to 590 s each on 8 vCPUs (AMD EPYC).", "single points in HSE06, DD-PBE0, HISS, with the search for lower states, in our DFT code, 10 runs (169 atoms): 38 to 62 s each on one H200.", "HSE06 saddle search and single point, in our DFT code, 5 runs (169 atoms): 26 to 35 s each on one H200.", "r²SCAN relaxation and single point, in our DFT code, 5 runs (169 atoms): 213 to 288 s each on 8 vCPUs (AMD EPYC).", "HSE06 relaxation and single point, in our DFT code, 5 runs (169 atoms): 20 to 24 s each on one H200.", "the whole cell's rough r²SCAN force constants, by finite differences, in our DFT code, 7 runs (169 atoms): 161 to 185 s each on one H200.", "the whole cell's rough r²SCAN force constants, by finite differences, in our DFT code (169 atoms): 239 s on one H100.", "single points in r²SCAN, HSE06, DD-PBE0, HISS, with the search for lower states, in our DFT code, 2 runs (169 atoms): 45 to 68 s each on one H100."]}